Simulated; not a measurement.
{"formula": "AgInW2O8", "space_group": "C2/c", "property": "band gap", "method": {"name": "HSE06, without phonons or spin–orbit coupling, but for the values that name the coupling", "program": "dft", "known_error": "In our tests on 25 oxides of early transition metals to which it gave 2 to 4 eV, HSE06 missed the measured gap, mostly an edge of absorption, by 0.4 eV on average, and was usually too wide."}, "notes": ["HSE06's band edges were sought on its k-mesh, at points where the ground state's bands lie at or near their edges, and where its own levels pointed to a narrower gap. So a place that symmetry doesn't fix is usually taken from those bands, and is only rough.", "The change that spin–orbit coupling makes to the gap is from HSE06 made self-consistent with it.", "Coordinates of k are in the reciprocal axes of the conventional cell."], "structure": {"cell": {"a": 10.026, "b": 11.815, "c": 5.061, "beta": 90.82}, "sites": [["Ag", "4e", 0, 0.1438, 0.25], ["In", "4e", 0, 0.667, 0.25], ["W", "8f", 0.2455, 0.4113, 0.2579], ["O", "8f", 0.1208, 0.3241, 0.1016], ["O", "8f", 0.1352, 0.1914, 0.6336], ["O", "8f", 0.14, 0.4428, 0.5694], ["O", "8f", 0.1594, 0.0412, 0.0385]], "relaxed_in": "r²SCAN", "starting_structure": "a guess, made by putting other elements into another crystal's structure, and relaxing or resizing it with learned potentials"}, "values": {"band_gap_eV": 3.3, "gap_type": "indirect", "valence_top_at": "near k = (0.71, 0.02, −0.5)", "conduction_bottom_at": "near k = (0.79, 0.01, 0.28)", "least_direct_gap_eV": 3.37, "least_direct_gap_at": "near k = (0.79, 0.01, 0.32)", "band_gap_with_spin_orbit_eV": 3.24, "least_direct_gap_with_spin_orbit_eV": 3.31}, "measured": ["Measured on AgIn(WO4)2 (phase not stated): band gap 3.12 eV.", "Measured on InAg(WO4)2 (P2/c): band gap 3.12 eV (nanostructure, UV-vis diffuse reflectance)."], "ground_state": {"method": "r²SCAN", "program": "dft", "energy_above_hull_meV_per_atom": 0, "band_gap_eV": 2.21, "band_gap_with_spin_orbit_eV": 2.16, "magnetic_order": "none"}, "notes_on_the_results": {"notes": ["At their nearest, the two edges' k-points lie 0.28 Å⁻¹ apart."]}, "run_times": {"this_property": ["HSE06 single point with band energies, 2 runs (24 atoms): 26 s (16 k-points, bands at 3 k-points) and 35 s (36 k-points, bands at 7 k-points) on 16 vCPUs (AMD EPYC).", "HSE06+SOC single point with band energies (24 atoms, 16 k-points, bands at 3 k-points): 98 s on 32 vCPUs (AMD EPYC).", "Together these used 69 vCPU-minutes."]}}